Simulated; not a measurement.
{"formula": "La2PdGa7", "space_group": "P4mm", "property": "surface energy and work function", "of": {"face": "(1 1 2)", "terminations": ["PdGa, with La2Ga4 at 0.69 Å beneath it as cut", "2 Ga, with La2Ga4 at 0.57 Å beneath it as cut"]}, "method": {"name": "r²SCAN on a slab", "program": "dft", "known_error": "In our r²SCAN tests, work functions were 0.2 eV too low on average and up to 0.7 (37 faces of 16 crystals), and five elements' mean surface energies within 21% of measurement; compounds' are untested."}, "notes": ["The surface stress is rough: in our test on one face of a metal, it went from 0.8 to 1.9 N/m with the mesh and the thickness.", "The cut breaks 18.5 La–Ga (3.27 to 3.52 Å), 13.2 Ga–Ga (2.58 to 3.10 Å), 2.6 La–Pd (3.41 Å) and 2.6 Pd–Ga (2.50 Å) bonds per nm², for the two new faces together.", "The slab's two sides differ, so its energy and stress are their means, and any pair of numbers is in the order of the terminations.", "The slab is bare and stoichiometric. A learned potential (PET-OMat) chose its cut and starting positions, from which r²SCAN relaxed it, with its middle held. A reconstruction may have been missed, and no other thickness was tried."], "structure": {"cell": {"a": 4.384, "c": 10.483}, "sites": [["La", "1a", 0, 0, 0], ["La", "1b", 0.5, 0.5, 0.4941], ["Pd", "1a", 0, 0, 0.3579], ["Ga", "1a", 0, 0, 0.5933], ["Ga", "1b", 0.5, 0.5, 0.1039], ["Ga", "1b", 0.5, 0.5, 0.8674], ["Ga", "2c", 0.5, 0, 0.2438], ["Ga", "2c", 0.5, 0, 0.7372]], "relaxed_in": "r²SCAN", "starting_structure": "a guess, made by putting other elements into another crystal's structure, and relaxing or resizing it with learned potentials", "slab": {"atoms": 40, "thickness_A": 10.7, "surface_cell": {"a": 6.2, "b": 12.18, "gamma": 90.0}}}, "values": {"mean_surface_energy_J_per_m2": 0.96, "work_function_eV": [3.94, 4.06], "mean_tensile_surface_stress_averaged_over_directions_N_per_m": 1.8, "outer_atoms_move_out_from_slab_middle_A": [{"Pd": -0.51, "Ga": -0.05}, {"Ga": {"least": -0.09, "greatest": 0.08}}]}, "ground_state": {"method": "r²SCAN", "program": "dft", "energy_above_hull_meV_per_atom": 0, "magnetic_order": "none"}, "run_times": {"this_property": ["The learned potential PET-OMat, first guess at the structure, which DFT may not use (10 atoms): 9 s on 4 vCPUs (Intel Xeon).", "The learned potential PET-OMat, screening and relaxations of candidate slabs, 3 runs (at most 112 atoms): from 28 s (1 face) to 4.0 min (12 faces) on 16 vCPUs, summing to 5.0 min.", "r²SCAN relaxation in a fixed cell, 4 runs (cell with vacuum): from 9 s (10 atoms, 81 k-points, 6 steps) to 62 s (30 atoms, 36 k-points, 5 steps) on 16 vCPUs (AMD EPYC), summing to 2.4 min.", "r²SCAN single point, 7 runs: from 11 s (10 atoms, 1,183 k-points) to 2.1 min (30 atoms, 78 k-points, cell with vacuum) on 16 vCPUs, summing to 6.0 min.", "r²SCAN single point (10 atoms, 169 k-points, cell with vacuum): 66 s on 4 vCPUs (Intel Xeon).", "Together these used 3.6 vCPU-hours.", "These runs were for 4 cuts of its faces together."]}}